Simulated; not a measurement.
{"formula": "Ni3Rh3Zn", "space_group": "R-3", "property": "magnetic ground state among collinear orders", "method": {"name": "r²SCAN", "program": "dft", "known_error": "On metals of V to Ni other than oxides and halides in our tests, it told rightly whether a magnet has a net moment or is an antiferromagnet in 82 of 96, made strong magnets' net moments 14% too large on average, and gave moments to 13 of 22 that have no magnetic order. Its competing phases and elements may have used any of our builds. Put on one zero, their energies agreed within 0.13 meV per atom in nine of ten, but about one magnetic run in fifty ended in another state."}, "notes": ["The moments are spins alone, and a site's is that within a sphere whose radius is about 0.4 of its atom's shortest bond.", "Moments that are too large can reverse the polarisation's sign, as they do in iron.", "In our tests r²SCAN made most magnetic metals' net moments too large, a few by over half. A weak moment can be several times too large, and even a large one may not be real."], "caution": "Some of these results are doubtful; see the notes after them.", "structure": {"cell": {"a": 6.875, "c": 12.783}, "sites": [["Ni", "18f", 0.0439, 0.2296, 0.4185], ["Rh", "18f", 0.0447, 0.2455, 0.9166], ["Zn", "6c", 0, 0, 0.2541]], "relaxed_in": "r²SCAN", "starting_structure": "a calculated one from the Alexandria database"}, "values": {"magnetic_order": "ferromagnetic", "kind_of_order_is_decided_in_this_method": true, "net_moment_μB_per_formula_unit": 4.34, "magnetisation_T": 0.58, "site_moments_μB": {"Ni": 0.87, "Rh": 0.67}, "spin_polarisation_at_fermi_level_percent": -51, "list_of_orders": [{"order": "parallel spins", "energy_meV_per_magnetic_atom": 0}, {"order": "spins opposed in none of the Ni–Ni pairs at 2.51 Å, none at 2.54 Å and all at 2.69 Å (0.1 μB on Rh)", "energy_meV_per_magnetic_atom": 34}, {"order": "spins opposed in all of the Ni–Ni pairs at 2.51 Å, none at 2.54 Å and half at 2.69 Å (0.7 μB on only 2/3 of the Ni and 0.4 μB on Rh)", "energy_meV_per_magnetic_atom": 44}, {"order": "spins opposed in none of the Ni–Ni pairs at 2.51 Å, all at 2.54 Å and none at 2.69 Å (0.6 μB on Ni and 0.3 μB on Rh)", "energy_meV_per_magnetic_atom": 48}]}, "ground_state": {"method": "r²SCAN", "program": "dft", "energy_above_hull_meV_per_atom": 69}, "notes_on_the_results": {"notes": ["By their coarse meshes of k-points, the list's energies can be several meV off.", "The polarisation is averaged over about 0.1 eV, and is negative since it favours the minority spin.", "This is the lowest state found from 12 collinear starts. The list's distances and energies, per Ni or Rh atom, are from rougher runs with fewer k-points, on the structure relaxed from parallel spins. With the two compared states relaxed and with the full k-points, the best other state lies 35 meV per Ni or Rh atom higher. The list leaves out further states, from +53 up."]}}